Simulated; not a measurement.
{"formula": "EuCu3Fe4O12", "space_group": "Im-3", "property": "band gap and magnetic moments under pressure", "method": {"name": "r²SCAN+U (U = 2.5 eV on Fe), from cells of slightly less and more volume with the shape and atoms relaxed, at 0 K", "program": "dft", "known_error": "In our tests of r²SCAN on nine mostly stiff crystals without moments, the gap's dE/d ln V was on average 1.0 eV from the measured one and its dE/dP 7 meV per GPa, though a soft crystal's error per GPa can be many times that, and those tests say nothing of a magnet's slopes."}, "notes": ["The remaining notes are on the crystal's structure and ground state.", "The measured crystal that matches it was made under high pressure, and may be only metastable at normal pressure.", "r²SCAN puts Eu's filled 4f levels too high, which narrows the gap of a compound of divalent Eu or closes it, and its volume can be 5% too small. It also binds trivalent Eu too weakly, by about 0.6 eV for each Eu atom beyond its usual error, in our test against measurement. r²SCAN binds monovalent Cu in oxides too weakly against divalent Cu and the metal, by about 0.1 eV for each Cu atom in our test against measurement. So it makes Cu₂O unstable against CuO and Cu, though the real one is stable.", "Beside the open 4f shell of trivalent Ce, Eu or Yb, the gap in r²SCAN+U usually opens at the 4f levels, and was 4 to 8 times too narrow in our tests on five oxides.", "r²SCAN+U can choose the wrong magnetic order, or give one to a crystal that really has none."], "caution": "Some of these results are doubtful; see the notes after them.", "values": {"gap_slope_with_pressure_meV_per_GPa": -4.6, "gap_slope_with_log_volume_eV": 0.94, "least_direct_gap_slope_with_log_volume_eV": 1.06, "log_moment_slope_with_log_volume": 0.14, "hydrostatic_bulk_modulus_GPa": 206}, "structure": {"cell": {"a": 7.387}, "sites": [["Eu", "2a", 0, 0, 0], ["Cu", "6b", 0, 0.5, 0.5], ["Fe", "8c", 0.25, 0.25, 0.25], ["O", "24g", 0, 0.166, 0.3108]], "relaxed_in": "r²SCAN+U (U = 2.5 eV on Fe)", "starting_structure": "a measured one from the Crystallography Open Database"}, "ground_state": {"method": "r²SCAN+U", "program": "dft", "energy_above_hull_meV_per_atom": 7, "band_gap_eV": 0.12, "magnetic_order": "antiferromagnetic", "kind_of_order_is_decided_in_this_method": false}, "notes_on_the_results": {"notes": ["With 1% less and more volume (steps of 0.01 in ln V), and the shape and atoms relaxed, in the same magnetic order, the pressure changes by +2.11 and −2.02 GPa, which is a bulk modulus of 206 GPa.", "The r²SCAN+U gap changes by −10 meV when squeezed and by +9 meV when stretched, so dE/d ln V is 0.94 eV and dE/dP is −4.6 meV per GPa.", "The least direct gap changes by −11 meV when squeezed and by +10 meV when stretched, so its dE/d ln V is 1.06 eV and its dE/dP is −5.1 meV per GPa.", "The integral of the spin density's size, which is 1.19 μB per atom, changes by −0.14% when squeezed and by +0.14% when stretched, so d ln m/d ln V is 0.14.", "A slope of under 1 eV in the volume is within the method's error, so even its sign is unsure.", "The remaining notes are on the crystal's structure and ground state.", "Its Eu has a moment of about 6 μB, which marks it as trivalent, or nearly so. The real trivalent ion has no moment in its ground state, since its orbital moment, which is left out here, cancels its spin. r²SCAN+U also puts its one empty majority-spin 4f level at or just above the Fermi level, which closes any real gap or makes it far too narrow.", "The magnetic order is undecided, since the states that were compared may fill their orbitals differently.", "A distortion to a lower symmetry shifts atoms by up to 0.02 Å, which is averaged out in the structure that is given."]}, "run_times": {"this_property": ["r²SCAN+U relaxation in a fixed cell, 5 runs (40 atoms, 108 k-points, spin-polarised): from 78 s (1 step) to 3.1 min (4 steps) on 16 vCPUs (AMD EPYC), summing to 9.5 min.", "r²SCAN+U single point with band energies, 3 runs (40 atoms, 108 k-points, bands at 63 k-points, spin-polarised): 97 s to 2.2 min each on 16 vCPUs (AMD EPYC), summing to 5.5 min.", "Together these used 4.0 vCPU-hours."]}}